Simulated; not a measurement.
{"title": "A matched pair for the selective deposition of HfO₂: Hf(NEtMe)₄, with EtOH as the inhibitor, on W(110) and on SiO₂", "precursor": "Hf(NEtMe)₄ [tetrakis(ethylmethylamido)hafnium]", "inhibitor": "EtOH [ethanol]", "co-reactant": "H₂O [water]", "series": ["Selective deposition: each precursor, after EtOH [ethanol], on two surfaces. The first is bare W(110), and the second is amorphous SiO₂ with 4.1 OH per nm²", "Selective deposition: Hf(NEtMe)₄ [tetrakis(ethylmethylamido)hafnium], after each inhibitor, on two surfaces. The first is bare W(110), and the second is amorphous SiO₂ with 4.1 OH per nm²"], "method": "Plane-wave PAW DFT, on periodic slabs. Learned potentials quenched any glass and proposed the poses and paths, and r²SCAN+rVV10 refined the lowest, so it gives the structures, bond lengths and charges. The other functionals' energies are single points on those structures, with hybrids only where the slab has a gap. A lower pose or path may exist, and only a few sorts of first reaction were searched. On a layer those were up to three sorts at what is left of the surface, and one attack on the inhibitor.", "known_errors": "Such calculations failed our test of whether they predict a measured selectivity. A kinetic rule, which we fixed beforehand, turned their energies into a call of growth on one surface, on the other, or with no selectivity. It was right for 22 of 50 published cases (44%), where always saying “no selectivity” is right for 25. Of the 25 selective cases it got 6 and had 3 backwards, and it called 9 of the other 25 selective. Where all the functionals agreed it was right for 19 of 38. On 24 further cases it got 11, as does that same guess. This tests the slabs, the energies and that rule together, and says nothing of any one energy's accuracy. The simpler comparisons of rates that are given here weren't tested themselves, and neither they nor the methods' agreement should be read as a forecast of whether or where a film grows. Each surface is one small, ideal patch, which is taken to stay as it is. A rate is that of the most reactive site that was found, however scarce, so a face with few such sites can seem as reactive as one with many. Steps, grain boundaries, dirt, later reactions, the precursor's decomposition in the gas and the growth of nuclei are left out, so a ratio of first steps' rates isn't a film's selectivity. This method's transition states missed our check against measurements: r²SCAN+rVV10 put 18 of 19, mostly of small molecules on silicon and metals, lower against the gas than experiments do, and was off by 0.38 eV on average (76% of their mean size, or 3.7 decades in a rate at 250 °C), and rev-vdW-DF2 by 0.30 eV (59%). A second check judged r²SCAN+rVV10's mean errors by pass marks that we fixed beforehand. Its measurements are mostly of small molecules, and its desorptions mostly of weakly bound ones, near 200 K. The 55 free-energy barriers to desorption from metals were 22% off, mostly too high, which passes, but is no better than guessing one value for all (rev-vdW-DF2 was 30% off, mostly too low, and misses). Without Au and Ag r²SCAN+rVV10's error is 32%, which would miss. The 31 on bare oxides and graphite were 18% off, which passes (rev-vdW-DF2 was 29% off, and misses). The 20 prefactors of desorption were 1.5 decades off, mostly too high, which only just passes, but is no better than guessing one value for all. The 16 free-energy barriers to a first reaction on metals were 26% off, mostly too low, which misses (rev-vdW-DF2 was 26% off, mostly too low, and misses). The 14 free-energy barriers to a layer's decomposition on metals were 51% off, mostly too high, which misses, and is no better than guessing one value for all (rev-vdW-DF2 was 50% off, and misses). The worst was four times too high, in a perfect layer that left its fragments no free site, and 3 more layers gave no value. The 10 chances that a precursor reacts at a collision were 4.2 decades off, too high in 8, which misses, and is no better than guessing one value for all (rev-vdW-DF2 was 4.0 decades off, too high in 8, and misses). About half of those references are our estimates from the dose that saturates a face, whereas the calculation is for its best site. The 12 chances that H₂ or CH₄ reacts at a collision with a metal were 1.6 decades off, too high in 12, which passes (rev-vdW-DF2 was 1.0 decades off, too high in 10, and passes). The 43 full layers' densities were 27% off, which misses. On metals the outcome was right for 42 of 43 molecules that react on heating, and 18 of 27 that leave whole, which misses. Another 5 of its slowest cases hadn't ended. No rate was checked for a precursor of Mo, Ru or Hf, on a native oxide, or for any precursor on a layer. The SiO₂ slab isn't in its lowest form. The values here count from the slab as it was prepared, unless they say otherwise.", "definitions": "Energies are electronic ones, in eV, with no zero-point term. A binding energy, a top and a reaction energy count from the surface and the molecule apart, and are negative where they lie lower. A reaction's top is its highest saddle, or what stands in for one, and its products may lie higher still. Its barrier is that top above the whole molecule's bound state, as it's given. No barrier was searched between that state and the gas or a path's start, so the desorption barrier is taken as the binding's size. A reaction's values are those of the site where its path was followed, and its product may lie lower at another. A table of the fastest reaction's rates takes each method's own fastest at each temperature. But on a layer each reaction's way in from the gas was followed too, and gives the top where it's the harder step. A layer's loss counts from the intact layer, with any co-reactant apart. It's that of one of the better-held molecules, so a weaker one may go sooner, and the last ones later. A method that has no value for it is given r²SCAN+rVV10's in the fates. Those and the uptakes are a freshly dosed layer's, before any co-reactant. A star marks what is bound to the surface, and ·H a molecule or ligand that has taken up a hydrogen.", "rates": {"about": "Rates are by transition-state theory, from each named method's energies on r²SCAN+rVV10's structures, with a value for each temperature. The spread is the range of the methods' logarithms. rev-vdW-DF2 and optB88-vdW are close kin, so their agreement shows little. Gases are ideal, with their translation, rigid rotation, symmetry number and spin. Calculated vibrations are r²SCAN+rVV10's harmonic ones, of the whole molecule and of the surface's light atoms that it engages. A small imaginary one counts as real, and any under 50 cm⁻¹ is raised to that. Estimated vibrations come from a rule of ours, which turns a gas's rigid motions into soft vibrations and is fitted to calculated ones, so their prefactors are only typical ones. On 919 calculated states, most of them outside that fit, it misses the free energy's thermal part by 12% on average (about 13-fold in a rate at 280 °C), and by far more with bulky ligands, so it's shifted to match a like calculated state where there is one. For a bulky precursor that is bonded or reacting on an insulator's layer, that shift instead comes from fits of ours to how tightly its structure is held, made on about 4,000 calculated states. With each face left out in turn, they miss those states' thermal part by 5% on average (about threefold in a rate at 250 °C). They're less sure in the most crowded states, and at a top that is no saddle. On a conductor's layer the same fits are used, and are less sure, since they were made on insulators. They're corrected there by half of their mean miss on the clean face, for that precursor or else for others. Every site is taken to cover 0.2 nm², to match the calculated one, to ignore its neighbours and to trap each molecule that strikes it while it's empty. Desorption follows from that by detailed balance. “At once” marks a constant over kT/h, about 10¹³ s⁻¹, where this theory fails and no spread is given. A reaction's rate is how fast an unreacted site is converted for good, if that were its only reaction. A product can fall back until its by-product leaves, or until a further step uses it up, which is assumed to take a second. Only the time that a site spends unreacted is counted, so a rate can exceed that step's. A reaction with no barrier, whose product lies below the bound molecule, is taken straight from the gas, with no wait as that molecule, so its rate is an upper limit. A layer's group that leaves as a molecule counts as lost only once it's in the gas. An H atom that splits off an arriving molecule on a metal is assumed not to return. The rate includes the wait for a molecule, so it can't exceed the collisions, and methods that all reach that limit may still differ on the barrier. Tunnelling, other conformers and a weakly bound molecule's free gliding are left out, so the spread isn't the whole error. These are single steps on an ideal face, and not rates of growth.", "celsius": [150, 250, 350], "pressures_Pa": {"precursor": 10, "inhibitor": 100, "co-reactant": 100}}, "surfaces": {"W(110)": {"is": "bare W(110)", "work_function_eV": {"r²SCAN+rVV10": 4.99}}, "SiO₂": {"is": "amorphous SiO₂ with 4.1 OH per nm²", "note": "This is one patch of 1.5 nm² of one glass, whose sites differ from each other and from other patches'. It has strained small rings, and hollows about 5 Å deep.", "slab's_band_edges_from_the_vacuum_eV": {"r²SCAN+rVV10": {"highest_filled": -8.15, "lowest_empty": -1.93}, "HSE06-D3(BJ)": {"highest_filled": -9.09, "lowest_empty": -1.75}}}}, "precursor_on_the_clean_surfaces": {"W(110)": {"cell": "1.13 nm², 64 atoms before the gas, 3×3 k-points and 510 eV", "doubts": ["Some of these results are doubtful; see the notes after them."], "whole_molecule": {"held_by": "3 bonds between its Hf and the face's W and 3 bonds between its N and the face's W", "shortest_distances_Å": {"its Hf to the face's W": 3.0, "its N to the face's W": 2.31}, "its_most_stretched_bond": "Hf–N, by 7%", "bader_charge_of_the_bound_molecule_e": -0.41, "binding_energy_eV": {"r²SCAN+rVV10": -3.84, "rev-vdW-DF2": -3.23, "optB88-vdW": -3.2, "spread": "0.64 eV (17%)"}, "vibrations": "calculated", "desorption": {"log10_prefactor_per_second_at_250_C": 23.9, "log10_rate_constant_per_second": {"r²SCAN+rVV10": [-21.7, -12.9, -7.0], "rev-vdW-DF2": [-14.5, -7.1, -2.2], "optB88-vdW": [-14.1, -6.8, -1.9], "spread": [7.6, 6.1, 5.1]}}}, "fastest_reaction_by_r²SCAN+rVV10_at_250_C": {"equation": "Hf(NEtMe)₄ → C₁₂H₃₁HfN₄* + H*, by C–H scission", "doubts": ["Some of these results are doubtful; see the notes after them."], "sort": "scission of one of its C–H bonds", "lengths_at_its_top_Å": {"C–H, parting": 1.49}, "bader_charge_of_the_gas's_atoms_at_its_end_e": -1.27, "barrier_eV": {"r²SCAN+rVV10": 0.43, "rev-vdW-DF2": 0.41, "optB88-vdW": 0.48, "spread": "0.07 eV (16%)"}, "top_eV": {"r²SCAN+rVV10": -3.41, "rev-vdW-DF2": -2.83, "optB88-vdW": -2.72, "spread": "0.69 eV (20%)"}, "reaction_energy_eV": {"r²SCAN+rVV10": -4.76, "rev-vdW-DF2": -4.0, "optB88-vdW": -3.85, "spread": "0.91 eV (19%)"}, "vibrations": "calculated", "log10_prefactor_per_second_at_250_C": 12.9, "notes_on_the_results": {"doubts": ["On its path the molecule comes near its periodic image, so the values include that contact."]}}, "log10_rate_of_the_fastest_reaction_per_site_per_second": {"r²SCAN+rVV10": [4.1, 4.1, 4.0], "rev-vdW-DF2": [4.1, 4.1, 4.0], "optB88-vdW": [4.1, 4.1, 4.0], "spread": [0.0, 0.0, 0.0]}, "other_reactions": [{"equation": "Hf(NEtMe)₄ → Hf(NEtMe)₃* + NEtMe*", "doubts": ["Some of these results are doubtful; see the notes after them."], "r²SCAN+rVV10": {"reaction_energy_eV": -3.97}, "notes_on_the_results": {"doubts": ["At 250 °C its product mostly falls back.", "On its path the molecule comes near its periodic image, so the values include that contact.", "Its reaction energy is that of a lower form of the product, to which no way was calculated."]}}], "notes_on_the_results": {"doubts": ["The bound molecule comes within 2.4 Å of its periodic image, so its energy includes that contact."]}}, "SiO₂": {"cell": "1.45 nm², 101 atoms before the gas, 1×1 k-points and 540 eV", "whole_molecule": {"held_by": "1 bond between its N and the face's Si, 1 bond between its Hf and the face's O and 1 hydrogen bond between its N and the face's H", "shortest_distances_Å": {"its N to the face's Si": 1.88, "its Hf to the face's O": 2.26, "its N to the face's H": 1.71}, "its_most_stretched_bond": "Hf–N, by 10%", "bader_charge_of_the_bound_molecule_e": 0.15, "binding_energy_eV": {"r²SCAN+rVV10": -1.71, "rev-vdW-DF2": -1.52, "optB88-vdW": -1.96, "HSE06-D3(BJ)": -1.72, "ωB97M-V": -1.78, "spread": "0.44 eV (26%)"}, "vibrations": "calculated", "desorption": {"log10_prefactor_per_second_at_250_C": 22.7, "log10_rate_constant_per_second": {"r²SCAN+rVV10": [4.2, 7.7, 10.1], "rev-vdW-DF2": [6.4, 9.5, 11.6], "optB88-vdW": [1.2, 5.3, 8.1], "HSE06-D3(BJ)": [4.0, 7.6, 10.0], "ωB97M-V": [3.2, 7.0, 9.5], "spread": [5.2, 4.2, 3.5]}}}, "fastest_reaction_by_r²SCAN+rVV10_at_250_C": {"equation": "O–H* + Hf(NEtMe)₄ → O–Hf(NEtMe)₃* + HNEtMe, with further changes of bonds", "doubts": ["Some of these results are doubtful; see the notes after them."], "sort": "exchange of its NEtMe with the face's O–H", "reaction_energy_with_the_by_product_in_the_gas_eV": {"r²SCAN+rVV10": -2.05, "rev-vdW-DF2": -2.0, "optB88-vdW": -2.23, "HSE06-D3(BJ)": -2.17, "ωB97M-V": -2.01, "spread": "0.23 eV (11%)"}, "desorption_barrier_of_the_by_product_eV": {"r²SCAN+rVV10": 1.4, "rev-vdW-DF2": 1.27, "optB88-vdW": 1.49, "HSE06-D3(BJ)": 1.35, "ωB97M-V": 1.51, "spread": "0.24 eV (17%)"}, "vibrations": "calculated", "notes_on_the_results": {"doubts": ["No barrier was found on the path to its product, so its rate is an upper limit.", "Bonds other than its own changed too, and the energies include that."]}}, "log10_rate_of_the_fastest_reaction_per_site_per_second": {"r²SCAN+rVV10": [4.1, 4.1, 4.0], "rev-vdW-DF2": [4.1, 4.1, 4.0], "optB88-vdW": [4.1, 4.1, 4.0], "HSE06-D3(BJ)": [4.1, 4.1, 4.0], "ωB97M-V": [4.1, 4.1, 4.0], "spread": [0.0, 0.0, 0.0]}}}, "inhibitor_on_the_clean_surfaces": {"W(110)": {"cell": "1.13 nm², 64 atoms before the gas, 3×3 k-points and 540 eV", "whole_molecule": {"held_by": "1 bond between its O and the face's W", "shortest_distances_Å": {"its O to the face's W": 2.19}, "bader_charge_of_the_bound_molecule_e": 0.0, "binding_energy_eV": {"r²SCAN+rVV10": -1.14, "rev-vdW-DF2": -0.96, "optB88-vdW": -1.0, "spread": "0.18 eV (16%)"}, "vibrations": "calculated", "desorption": {"log10_prefactor_per_second_at_250_C": 16.3, "log10_rate_constant_per_second": {"r²SCAN+rVV10": [4.0, 6.3, 7.9], "rev-vdW-DF2": [6.1, 8.0, 9.4], "optB88-vdW": [5.6, 7.7, 9.1], "spread": [2.1, 1.7, 1.5]}}}, "fastest_reaction_by_r²SCAN+rVV10_at_250_C": {"equation": "EtOH → OEt* + H*, by O–H scission", "sort": "scission of its O–H bond", "lengths_at_its_top_Å": {"O–H, parting": 1.18}, "bader_charge_of_the_gas's_atoms_at_its_end_e": -1.14, "barrier_eV": {"r²SCAN+rVV10": 0.31, "rev-vdW-DF2": 0.32, "optB88-vdW": 0.37, "spread": "0.06 eV (19%)"}, "vibrations": "calculated", "log10_prefactor_per_second_at_250_C": 12.6}, "log10_rate_of_the_fastest_reaction_per_site_per_second": {"r²SCAN+rVV10": [5.6, 5.5, 5.5], "rev-vdW-DF2": [5.6, 5.5, 5.5], "optB88-vdW": [5.6, 5.5, 5.5], "spread": [0.0, 0.0, 0.0]}, "other_reactions": [{"equation": "EtOH → C₂H₅O* + H*, by C–H scission", "doubts": ["Some of these results are doubtful; see the notes after them."], "notes_on_the_results": {"doubts": ["Its reaction energy is that of a lower form of the product, to which no way was calculated."]}}]}, "SiO₂": {"cell": "1.45 nm², 101 atoms before the gas, 1×1 k-points and 540 eV", "whole_molecule": {"held_by": "1 hydrogen bond between its O and the face's H and 1 hydrogen bond between its H and the face's O", "shortest_distances_Å": {"its O to the face's H": 1.59, "its H to the face's O": 1.91}, "bader_charge_of_the_bound_molecule_e": 0.04, "binding_energy_eV": {"r²SCAN+rVV10": -1.0, "rev-vdW-DF2": -0.98, "optB88-vdW": -1.11, "HSE06-D3(BJ)": -1.01, "ωB97M-V": -0.96, "spread": "0.15 eV (15%)"}, "vibrations": "calculated", "desorption": {"log10_prefactor_per_second_at_250_C": 17.0, "log10_rate_constant_per_second": {"r²SCAN+rVV10": [6.3, 8.3, 9.7], "rev-vdW-DF2": [6.5, 8.5, 9.9], "optB88-vdW": [5.0, 7.3, 8.8], "HSE06-D3(BJ)": [6.1, 8.2, 9.6], "ωB97M-V": [6.7, 8.7, 10.0], "spread": [1.7, 1.4, 1.2]}}}, "fastest_reaction_by_r²SCAN+rVV10_at_250_C": {"equation": "OH* + EtOH → OEt* + H₂O", "doubts": ["Some of these results are doubtful; see the notes after them."], "sort": "condensation of its O–H with the face's O–H group", "lengths_at_its_top_Å": {"O–H, parting": 1.16, "Si–O, forming": 1.79, "H–O, forming": 1.18}, "barrier_eV": {"r²SCAN+rVV10": 1.32, "rev-vdW-DF2": 1.33, "optB88-vdW": 1.42, "HSE06-D3(BJ)": 1.5, "ωB97M-V": 1.47, "spread": "0.18 eV (14%)"}, "reaction_energy_with_the_by_product_in_the_gas_eV": {"r²SCAN+rVV10": -0.16, "rev-vdW-DF2": -0.16, "optB88-vdW": -0.21, "HSE06-D3(BJ)": -0.16, "ωB97M-V": -0.19, "spread": "0.05 eV (31%)"}, "desorption_barrier_of_the_by_product_eV": "The products lie under 0.1 eV higher apart than where the path ended, which may be a strained state.", "vibrations": "calculated", "log10_prefactor_per_second_at_250_C": 11.5, "notes_on_the_results": {"doubts": ["A stretch of its way has no located saddle, and a higher one may lie there.", "One of its bonds parts where no saddle was located, so its saddle is that of another stage."]}}, "log10_rate_of_the_fastest_reaction_per_site_per_second": {"r²SCAN+rVV10": [-3.2, -2.5, -2.2], "rev-vdW-DF2": [-3.6, -2.9, -2.5], "optB88-vdW": [-3.5, -2.5, -2.1], "HSE06-D3(BJ)": [-4.0, -4.3, -3.6], "ωB97M-V": [-4.3, -4.2, -3.7], "spread": [1.1, 1.8, 1.6]}, "other_reactions": [{"equation": "EtOH → OEt* + H*, by O–H scission, opening one of the face's Si–O bonds", "notes_on_the_results": {"doubts": ["At 250 °C its product mostly falls back.", "A path with a saddle 0.37 eV lower was passed over, for its poorer product or its other stages."]}}]}}, "inhibitor_layers": {"W(110)": {"form": "a layer of C₂H₅O from EtOH, held by O–W bonds (EtOH → C₂H₅O* + ½ H₂)", "molecules_in_the_cell": 10, "molecules_per_nm2": 6.7, "height_Å": 4.8, "bonds_to_the_face": {"O–W": {"for_each_molecule": 2.0, "mean_Å": 2.15}}, "share_of_the_face_hidden_from_above": 0.98, "widest_opening_from_above_Å": 0.6, "widest_opening_with_one_missing_Å": 1.3, "energy_of_adding_the_first_eV": {"r²SCAN+rVV10": -1.84, "rev-vdW-DF2": -1.68, "optB88-vdW": -1.75, "spread": "0.16 eV (9%)"}, "loss_by_heat": {"equation": "C₂H₅O* → C₂H₅* + O*", "doubts": ["Some of these results are doubtful; see the notes after them."], "top_eV": {"r²SCAN+rVV10": 0.79, "rev-vdW-DF2": 0.81, "optB88-vdW": 0.82, "spread": "0.03 eV (4%)"}, "reaction_energy_eV": {"r²SCAN+rVV10": -1.39, "rev-vdW-DF2": -1.13, "optB88-vdW": -1.13, "spread": "0.26 eV (19%)"}, "vibrations": "calculated and estimated", "log10_rate_of_crossing_its_top_per_molecule_per_second": {"r²SCAN+rVV10": [4.7, 6.3, 7.5], "rev-vdW-DF2": [4.4, 6.1, 7.3], "optB88-vdW": [4.2, 6.0, 7.2], "spread": [0.5, 0.3, 0.3]}, "notes_on_the_results": {"doubts": ["In C₂H₅O* → C₂H₅* + O* nothing was followed to the gas. Its products lie where the path ended, which may be far above their lowest places. So the molecule may decompose nearly as fast as it crosses that top.", "A path with a saddle 0.19 eV lower was passed over, for its poorer product or its other stages.", "The layer is crowded, in that its weakest molecule gains 1.1 eV less than a lone one in r²SCAN+rVV10. Any one molecule's loss can relieve that, so a fast loss may only thin the layer."]}}, "loss_by_H₂O": {"equation": "C₂H₅O* + H₂O → EtOH + OH*", "doubts": ["Some of these results are doubtful; see the notes after them."], "top_eV": {"r²SCAN+rVV10": -0.53, "rev-vdW-DF2": -0.34, "optB88-vdW": -0.36, "spread": "0.19 eV (36%)"}, "reaction_energy_with_the_by_product_in_the_gas_eV": {"r²SCAN+rVV10": -0.55, "rev-vdW-DF2": -0.47, "optB88-vdW": -0.39, "spread": "0.16 eV (29%)"}, "vibrations": "calculated", "log10_rate_per_molecule_per_second": {"r²SCAN+rVV10": [5.8, 5.6, 5.3], "rev-vdW-DF2": [5.2, 4.6, 4.0], "optB88-vdW": [5.4, 4.7, 4.2], "spread": [0.6, 1.0, 1.3]}, "notes_on_the_results": {"doubts": ["This is of H₂O's binding. The face has rearranged under the bound molecule, in that 1 of its W–O bonds parted. The binding includes that, and no barrier to it was searched for.", "The layer is crowded, in that its weakest molecule gains 1.1 eV less than a lone one in r²SCAN+rVV10. Any one molecule's loss can relieve that, so a fast loss may only thin the layer."]}}}, "SiO₂": {"form": "a layer of C₂H₅O from EtOH, held by O–Si bonds, in place of some of the face's OH (EtOH + OH* → C₂H₅O* + H₂O)", "molecules_in_the_cell": 5, "molecules_per_nm2": 3.4, "height_Å": 2.1, "bonds_to_the_face": {"O–Si": {"for_each_molecule": 1.0, "mean_Å": 1.61}}, "hydrogen_bonds": {"the face's O–H to its O": {"for_each_molecule": 0.2, "mean_Å": 2.04}}, "share_of_the_face_hidden_from_above": 0.62, "widest_opening_from_above_Å": 4.2, "widest_opening_with_one_missing_Å": 4.8, "face's_protons_left_in_the_cell": {"O–H": 1}, "energy_of_adding_the_first_eV": {"r²SCAN+rVV10": -0.2, "rev-vdW-DF2": -0.21, "optB88-vdW": -0.29, "HSE06-D3(BJ)": -0.23, "ωB97M-V": -0.24, "spread": "0.09 eV (45%)"}, "loss_by_heat": {"equation": "C₂H₅O* + H* → EtOH", "doubts": ["Some of these results are doubtful; see the notes after them."], "top_eV": {"rev-vdW-DF2": 1.51, "optB88-vdW": 1.58, "HSE06-D3(BJ)": 1.62, "ωB97M-V": 1.69}, "reaction_energy_with_the_by_product_in_the_gas_eV": {"r²SCAN+rVV10": 2.22, "rev-vdW-DF2": 2.04, "optB88-vdW": 2.22, "HSE06-D3(BJ)": 2.13, "ωB97M-V": 2.23, "spread": "0.19 eV (9%)"}, "vibrations": "calculated", "log10_rate_per_molecule_per_second": {"r²SCAN+rVV10": [-8.2, -3.4, -0.4], "rev-vdW-DF2": [-6.0, -1.8, 0.8], "optB88-vdW": [-8.2, -3.4, -0.2], "HSE06-D3(BJ)": [-7.1, -2.7, 0.0], "ωB97M-V": [-8.3, -3.6, -0.7], "spread": [2.3, 1.8, 1.5]}, "notes_on_the_results": {"doubts": ["Another proposed path, which might be lower, came to nothing in DFT.", "The step C₂H₅O* + H* → EtOH uses up a cell's 1 remaining acidic H, so by itself it can take at most 1 of its 5 molecules, and only thins the layer."]}}, "loss_by_H₂O": {"equation": "C₂H₅O* + H₂O → EtOH + OH*", "doubts": ["Some of these results are doubtful; see the notes after them."], "top_eV": {"r²SCAN+rVV10": 0.95, "rev-vdW-DF2": 0.96, "optB88-vdW": 0.94, "HSE06-D3(BJ)": 1.08, "ωB97M-V": 1.06, "spread": "0.14 eV (15%)"}, "reaction_energy_with_the_by_product_in_the_gas_eV": {"r²SCAN+rVV10": 0.12, "rev-vdW-DF2": 0.15, "optB88-vdW": 0.23, "HSE06-D3(BJ)": 0.16, "ωB97M-V": 0.18, "spread": "0.11 eV (92%)"}, "vibrations": "calculated", "log10_rate_per_molecule_per_second": {"r²SCAN+rVV10": [-9.5, -7.3, -5.9], "rev-vdW-DF2": [-9.6, -7.4, -5.9], "optB88-vdW": [-9.4, -7.3, -5.8], "HSE06-D3(BJ)": [-11.0, -8.6, -6.9], "ωB97M-V": [-10.9, -8.4, -6.8], "spread": [1.6, 1.3, 1.1]}, "notes_on_the_results": {"doubts": ["Another proposed path, which might be lower, came to nothing in DFT."]}}, "notes_on_the_results": {"doubts": ["By r²SCAN+rVV10 this form wouldn't be taken up in 100 s at 100 Pa and then stay for a second, between 100 and 300 °C, so the layer may not form."]}}}, "precursor_on_a_full_layer": {"W(110)": {"note": "These take the layer as given, though r²SCAN+rVV10 doesn't show it to stay at 150 or 250 or 350 °C.", "cell": "1.48 nm², with 164 atoms in the slab and its layer, 2×2 k-points and a cutoff of 540 eV", "whole_molecule": {"held_by": "no bond or hydrogen bond, going by distances", "shortest_distances_Å": {"its H to an inhibitor's H": 2.23}, "height_of_its_Hf_above_the_undisturbed_layer's_highest_heavy_atom_Å": 3.7, "bader_charge_of_the_bound_molecule_e": 0.01, "binding_energy_eV": {"r²SCAN+rVV10": -0.81, "rev-vdW-DF2": -0.66, "optB88-vdW": -1.0, "spread": "0.34 eV (42%)"}, "vibrations": "estimated", "desorption": {"log10_rate_constant_per_second": {"r²SCAN+rVV10": [12.1, "at once", "at once"], "rev-vdW-DF2": ["at once", "at once", "at once"], "optB88-vdW": [9.9, 11.9, "at once"]}}}, "fastest_reaction_by_r²SCAN+rVV10_at_250_C": {"equation": "Hf(NEtMe)₄ → C₁₂H₃₁HfN₄* + H*, by C–H scission", "doubts": ["Some of these results are doubtful; see the notes after them."], "sort": "scission of one of its C–H bonds", "lengths_at_its_top_Å": {"C–H, parting": 1.51}, "barrier_eV": {"r²SCAN+rVV10": 2.63, "rev-vdW-DF2": 2.7, "optB88-vdW": 2.72, "spread": "0.09 eV (3%)"}, "reaction_energy_eV": {"r²SCAN+rVV10": 0.63, "rev-vdW-DF2": 0.97, "optB88-vdW": 0.62, "spread": "0.35 eV (56%)"}, "vibrations": "estimated", "log10_prefactor_per_second_at_250_C": 12.1, "notes_on_the_results": {"doubts": ["By r²SCAN+rVV10 at 250 °C its H could return within a second, so its rate holds only if that H is carried off.", "Its saddle wasn't followed down to the reactants and the products.", "The search moved inhibitors by up to 2.5 Å across the face, and the energies include that. No barrier to those moves was calculated, so the layer may block more than this shows."]}}, "log10_rate_of_the_fastest_reaction_per_site_per_second": {"r²SCAN+rVV10": [-24.7, -20.9, -18.2], "rev-vdW-DF2": [-27.5, -23.1, -20.1], "optB88-vdW": [-23.6, -20.0, -17.5], "spread": [3.9, 3.1, 2.6]}}, "SiO₂": "It wasn't calculated, since this layer isn't shown to stay at any of these temperatures, by any of the methods."}, "precursor_on_a_layer_with_one_molecule_missing": {"W(110)": {"note": "These take the layer as given, though r²SCAN+rVV10 doesn't show it to stay at 150 or 250 or 350 °C.", "cell": "1.48 nm², with 156 atoms in the slab and its layer, 2×2 k-points and a cutoff of 540 eV", "whole_molecule": {"held_by": "no bond or hydrogen bond, going by distances", "shortest_distances_Å": {"its N to an inhibitor's H": 2.65}, "height_of_its_Hf_above_the_undisturbed_layer's_highest_heavy_atom_Å": 3.7, "bader_charge_of_the_bound_molecule_e": 0.01, "binding_energy_eV": {"r²SCAN+rVV10": -0.84, "rev-vdW-DF2": -0.72, "optB88-vdW": -1.06, "spread": "0.34 eV (40%)"}, "vibrations": "estimated", "desorption": {"log10_rate_constant_per_second": {"r²SCAN+rVV10": [11.7, "at once", "at once"], "rev-vdW-DF2": ["at once", "at once", "at once"], "optB88-vdW": [9.1, 11.3, 12.7]}}}, "fastest_reaction_by_r²SCAN+rVV10_at_250_C": {"equation": "Hf(NEtMe)₄ → C₁₂H₃₁HfN₄* + H*, by C–H scission", "doubts": ["Some of these results are doubtful; see the notes after them."], "sort": "scission of one of its C–H bonds", "lengths_at_its_top_Å": {"C–H, parting": 1.59}, "barrier_eV": {"r²SCAN+rVV10": 1.8, "rev-vdW-DF2": 1.96, "optB88-vdW": 2.04, "spread": "0.24 eV (13%)"}, "top_eV": {"r²SCAN+rVV10": 0.96, "rev-vdW-DF2": 1.24, "optB88-vdW": 0.97, "spread": "0.28 eV (29%)"}, "reaction_energy_eV": {"r²SCAN+rVV10": -0.03, "rev-vdW-DF2": 0.39, "optB88-vdW": 0.05, "spread": "0.42 eV"}, "vibrations": "estimated", "log10_prefactor_per_second_at_250_C": 12.5, "notes_on_the_results": {"doubts": ["By r²SCAN+rVV10 at 250 °C its H could return within a second, so its rate holds only if that H is carried off.", "The search met a form of the layer that lies 0.21 eV below the one that it was given, and its energies count from that."]}}, "log10_rate_of_the_fastest_reaction_per_site_per_second": {"r²SCAN+rVV10": [-14.0, -12.1, -10.8], "rev-vdW-DF2": [-17.4, -14.9, -13.2], "optB88-vdW": [-14.2, -12.3, -11.0], "spread": [3.4, 2.8, 2.4]}, "notes_on_the_results": {"doubts": ["The search met a form of the layer that lies 0.21 eV below the one that it was given, and its energies count from that."]}}, "SiO₂": "It wasn't calculated, since this layer isn't shown to stay at any of these temperatures, by any of the methods."}, "comparison": {"about": "These are calculated steps on ideal slabs, and no forecast of whether or where a film grows, even where the methods agree. A rule that we built on such steps called 22 of 50 published cases of selective deposition rightly (44%), where always saying “no selectivity” gets 25. What follows comes from the same states as the rates above. The precursor's uptake is how often an empty site gains it for at least a second. Where the bound molecule stays that long, every collision is assumed to count, less any that a calculated saddle before that state turns back. Otherwise it's the collisions times the chance of its likeliest reaction that leaves its central atom there. It has a range where a product can fall back or carry that atom off, or where the whole molecule, if it ignored its neighbours, would fill most sites but leaves within a second, as the further step that uses that state up takes a second or no time. Where r²SCAN+rVV10 has a by-product leave within that second, its calculated exit is the further step, and gives no range. By our own criterion the inhibitor stays where a lone molecule takes the layer's form within 100 s at 100 Pa, and then can't return to the gas within a second. A form that loses an H to a metal, or an acidic one to a bare metallic nitride's N or a metal's adsorbed O (whose hop to the metal is assumed), stays instead unless it's over 0.2 eV uphill in free energy, with that H adsorbed or gone as H₂ at 0.1 Pa, and always where we lack the H's energy. The layer is then taken to be complete, unless heat removes one of its molecules, or takes one over the top of a scission on a metal (other than a β hydrogen's), within a second, which may only thin it, and the precursor then has no rate. Nor has it where a form that wouldn't last crosses such a top, or loses one of two fragments other than H, sooner than it returns to the gas. Otherwise, where no form stays the surface is taken to be clean, though a few molecules may still break there, and where only another form does, whose layer wasn't calculated, the precursor has no rate. A layer is full by our own cut-off on what a further molecule gains, and a missing molecule's site is as it was before the inhibitor came. Further bonds, cross-links and reactions of a molecule's leftover ligands are left out, and only a few sorts of loss were searched. A form that has given off a by-product is assumed not to return, though on a hydroxylated oxide it might, by taking a neighbouring OH's proton.", "the_inhibitor's_fate": {"W(110)": {"r²SCAN+rVV10": ["thins or decomposes", "thins or decomposes", "thins or decomposes"], "rev-vdW-DF2": ["thins or decomposes", "thins or decomposes", "thins or decomposes"], "optB88-vdW": ["thins or decomposes", "thins or decomposes", "thins or decomposes"]}, "SiO₂": {"r²SCAN+rVV10": ["reacts too slowly to stay", "reacts too slowly to stay", "reacts too slowly to stay"], "rev-vdW-DF2": ["reacts too slowly to stay", "reacts too slowly to stay", "reacts too slowly to stay"], "optB88-vdW": ["reacts too slowly to stay", "reacts too slowly to stay", "reacts too slowly to stay"], "HSE06-D3(BJ)": ["reacts too slowly to stay", "reacts too slowly to stay", "reacts too slowly to stay"], "ωB97M-V": ["reacts too slowly to stay", "reacts too slowly to stay", "reacts too slowly to stay"]}}, "log10_of_the_precursor's_uptake_on_W(110)_over_that_on_SiO₂": {"without the inhibitor": {"r²SCAN+rVV10": [0.0, 0.0, 0.0], "rev-vdW-DF2": [0.0, 0.0, 0.0], "optB88-vdW": [0.0, 0.0, 0.0], "spread": [0.0, 0.0, 0.0]}}, "at_250_C": {"the inhibitor": "By r²SCAN+rVV10, on W(110) the inhibitor thins or decomposes, and on SiO₂ it reacts too slowly to stay. On W(110) heat breaks up a better-held molecule of the layer in very roughly 10^-6 s (C₂H₅O* → C₂H₅* + O*, -1.4 eV), though its fragments may rejoin. What that leaves can differ from the calculated gap. On W(110) H₂O removes a better-held molecule of the layer in about 10^-6 s (C₂H₅O* + H₂O → EtOH + OH*, -0.5 eV), which may only thin it, as it's crowded. What that leaves can differ from the calculated gap. On SiO₂ the inhibitor would react in about 10^2.5 s, so a longer dose or a slightly lower barrier would leave some of it.", "without the inhibitor": "By r²SCAN+rVV10, on W(110) the precursor binds by 3.8 eV and stays, and is assumed to be taken up at every collision, which is an upper limit, as any barrier on its way in is left out. On SiO₂ the precursor is taken up by reacting (O–H* + Hf(NEtMe)₄ → O–Hf(NEtMe)₃* + HNEtMe, with further changes of bonds), at about 10^4 s⁻¹. On SiO₂ DFT didn't search for a barrier on the way to that path's start, so the rate may be too high. Its calculated uptake is within tenfold on the two by all 3 methods. It's over 1 s⁻¹ on both by all 3 methods."}}, "run_times": {"about": "Measured hours of all the calculations that this pair draws on, most of which other records share. A card is a GPU.", "programs": ["dft", "dft", "PET-MAD-S 1.6.0", "dft-python", "simple-dftd3 1.7"], "r²SCAN+rVV10": {"core_hours": 2202.69}, "rev-vdW-DF2": {"core_hours": 191.34}, "optB88-vdW": {"core_hours": 176.33}, "HSE06-D3(BJ)": {"core_hours": 1.35, "card_hours": 0.13}, "ωB97M-V": {"core_hours": 6.05, "card_hours": 0.24}, "searches, and other runs": {"core_hours": 830.3, "card_hours": 0.24}}}